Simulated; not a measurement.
{"formula": "Zr6CrTe2", "space_group": "P-62m", "property": "magnetic moments under pressure", "method": {"name": "r²SCAN, from cells of slightly less and more volume with the shape and atoms relaxed, at 0 K", "program": "dft", "known_error": "In our tests of r²SCAN on three strongly magnetic metals, the net moment's fall with pressure was within 12% of the measured one in two of them, but three times too small in YFe₂, and in 29 crystals whose d ln m/d ln V was 1 or more, another meta-GGA found no magnetic order in half, and typically differed by a factor of two in the rest."}, "notes": ["The values leave out spin–orbit coupling.", "The remaining notes are on the crystal's structure and ground state.", "r²SCAN can give a metal moments that are too large, or that the real one lacks, and can choose the wrong order.", "r²SCAN puts the magnetic metals Cr, Fe and Co too low in energy beside many of their compounds, so this crystal's energy above the hull may be too high."], "values": {"log_moment_slope_with_log_volume": 1.87, "hydrostatic_bulk_modulus_GPa": 105}, "structure": {"cell": {"a": 7.768, "c": 3.755}, "sites": [["Zr", "3f", 0.4065, 0, 0], ["Zr", "3g", 0.7561, 0, 0.5], ["Cr", "1a", 0, 0, 0], ["Te", "2d", "1/3", "2/3", 0.5]], "relaxed_in": "r²SCAN", "starting_structure": "a calculated one from the Alexandria database"}, "ground_state": {"method": "r²SCAN", "program": "dft", "energy_above_hull_meV_per_atom": 25, "magnetic_order": "antiferromagnetic"}, "notes_on_the_results": {"notes": ["With 2% less and more volume (steps of 0.02 in ln V), and the shape and atoms relaxed, in the same magnetic order, the pressure changes by +2.19 and −2.01 GPa, which is a bulk modulus of 105 GPa. Each 1% of volume changes a by 0.24% and c by 0.53%.", "The integral of the spin density's size, which is 0.47 μB per atom, changes by −3.90% when squeezed and by +3.56% when stretched, so d ln m/d ln V is 1.87."]}, "run_times": {"this_property": ["r²SCAN relaxation in a fixed cell, 8 runs (18 atoms, 240 k-points, spin-polarised): from 57 s to 4.3 min (both of those: 4 steps) on 16 vCPUs, summing to 19 min."]}}